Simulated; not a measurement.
{"formula": "Cu3CrTe2S2", "space_group": "Cmm2", "property": "magnetic moments under pressure", "method": {"name": "r²SCAN, from cells of slightly less and more volume with the shape and atoms relaxed, at 0 K", "program": "dft", "known_error": "In our tests of r²SCAN on three strongly magnetic metals, the net moment's fall with pressure was within 12% of the measured one in two of them, but three times too small in YFe₂, and in 29 crystals whose d ln m/d ln V was 1 or more, another meta-GGA found no magnetic order in half, and typically differed by a factor of two in the rest."}, "notes": ["The values leave out spin–orbit coupling.", "The remaining notes are on the crystal's structure and ground state.", "Without a U, r²SCAN can turn an insulating sulfide or selenide with moments into a metal, as r²SCAN did GaV₄S₈ in our tests, though most such metals had no gap in HSE06 either.", "r²SCAN can give a metal moments that are too large, or that the real one lacks, and can choose the wrong order."], "caution": "The crystal's structure or ground state is in some doubt; see the notes after the results.", "values": {"log_moment_slope_with_log_volume": -0.2, "hydrostatic_bulk_modulus_GPa": 37.5}, "structure": {"cell": {"a": 7.803, "b": 8.114, "c": 5.682}, "sites": [["Cu", "2a", 0, 0, 0], ["Cu", "4c", 0.25, 0.25, 0.4558], ["Cr", "2a", 0, 0, 0.4787], ["Te", "4d", 0.2663, 0, 0.738], ["S", "4e", 0, 0.2206, 0.2518]], "relaxed_in": "r²SCAN", "starting_structure": "a calculated one, made by putting other elements into a structure from the Materials Project or the Crystallography Open Database and relaxing it with the learned potential PET-OMat"}, "ground_state": {"method": "r²SCAN", "program": "dft", "energy_above_hull_meV_per_atom": 116, "magnetic_order": "antiferromagnetic"}, "notes_on_the_results": {"notes": ["With 2% less and more volume (steps of 0.02 in ln V), and the shape and atoms relaxed, in the same magnetic order, the pressure changes by +0.79 and −0.71 GPa, which is a bulk modulus of 37.5 GPa. Each 1% of volume changes a by 0.24%, b by 0.39% and c by 0.37%.", "The integral of the spin density's size, which is 0.39 μB per atom, changes by +0.41% when squeezed and by −0.38% when stretched, so d ln m/d ln V is −0.20.", "The remaining notes are on the crystal's structure and ground state.", "In its magnetic order, a distortion strains the crystal by up to 0.8%, which is averaged out in the structure that is given."]}, "run_times": {"this_property": ["r²SCAN relaxation in a fixed cell, 7 runs (16 atoms, 280 k-points, spin-polarised): from 1.8 min (1 step) to 4.2 min (4 steps) on 16 vCPUs, summing to 19 min."]}}